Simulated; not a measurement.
{"title": "Infrared bands before and after a step. First ligand exchange, on α-cristobalite SiO₂(101) with 4.9 single silanols per nm²: Hf(OEt)₄ monomer binds at O–H and loses OEt as EtOH", "sort": "first ligand exchange", "process": "Steps of this sort occur in a precursor's half-cycle of atomic layer deposition. These molecules and this surface are one of many combinations that were calculated for comparison, and need not be a working process.", "equation": "O–H* + Hf(OEt)₄ → O–Hf(OEt)₃* + EtOH", "notation": "A star marks what is bound to the surface. OEt is ethoxo. Hf(OEt)₄ arrives as a monomer.", "surface": "α-cristobalite SiO₂(101) with 4.9 single silanols per nm²", "molecules": ["Hf(OEt)₄, tetraethoxohafnium", "EtOH, ethanol"], "series": [{"series": "on several surfaces: Hf(OEt)₄ monomer binds at X–H and loses OEt as EtOH", "what_changes": "the surface", "here": "α-cristobalite SiO₂(101) with 4.9 single silanols per nm²"}, {"series": "on α-cristobalite SiO₂(101) with 4.9 single silanols per nm²: M(OEt)₄ binds at O–H and loses OEt as EtOH", "what_changes": "the central atom M", "here": "Hf (monomer)"}, {"series": "on α-cristobalite SiO₂(101) with 4.9 single silanols per nm²: HfL₄ binds at O–H and loses L as HL", "what_changes": "the ligand L", "here": "OEt (monomer)"}], "method": {"structures": "The slab was cut from the bulk crystal, with two sheets of tetrahedra. Its lowest layers are held at the bulk's places, and their cut bonds are capped with H. Its top was annealed with the learned potential PET-MAD-S 1.6, and r²SCAN+rVV10 then chose among several forms. The cell has r²SCAN+rVV10's own lattice constants. A learned potential (or in a few steps a rule) proposed the step's product, and r²SCAN+rVV10 in our DFT code relaxed it and the surface before the step. Lower forms may exist. The periodic cell is 12.86 by 12.86 Å at 99°, with about 10 Å of vacuum along z. For this record each method relaxed all but the 40 held atoms again, in that same cell, by our quasi-Newton optimiser on VASP's forces, to 0.015 eV/Å unless a doubt says otherwise.", "dft": "Plane-wave PAW DFT in VASP 6.6.1, with a cutoff of 520 eV, the Γ point alone, Gaussian smearing of 0.01 eV, a dipole correction, and no spin unless a note says so. A value is r²SCAN+rVV10's unless it names another method.", "vibrations": "Each method's force constants are from central differences of its forces, at ±0.03 Å, or ±0.015 Å for an H on C, N, O, F or another H. Only the atoms whose positions are listed move: the added and the reacting groups, some other groups whose bond to H the step stretches, shortens or turns, and some of the atoms that hold them. The others are held in place, and atoms that a translation of the slab relates share their constants.", "bands": "A band gathers nearby modes with one assignment, and gives their summed intensity and their mean wavenumber, weighted by the intensities of r²SCAN+rVV10's modes. Another method's modes, and those with every moving H replaced by D, are matched by overlap, and left out where that is poor. Modes under 300 cm⁻¹ aren't given, nor the slab's own, nor most that are dark because like groups move out of phase. A band's coupling is the kinetic energy that the held neighbours would have as free masses, as a share of its own. It's stated from 4%, where the band is less sure, and the band is left out from 8%, or from 30% for a ligand's own motion. Some that are given still lie among the slab's own phonons, and would mix with them.", "assignments": "Our code makes the assignments, by each bond's share of the potential energy and the bends' kinetic energies. Shares are rough for bends, and for bonds in a ring or a bridge, so a name with a share under half is unsure too. “On” lists a group's bonded neighbours, and a dash says nothing of a bond's order. Symmetric and antisymmetric compare a bridge's bonds to like atoms, and otherwise the like bonds of the atom that is named first. A skeletal bend changes the directions of the named atom's bonds to heavy atoms. Its share is scaled down above 1100 cm⁻¹, where such motion is mostly recoil. A group is called hydrogen-bonded if its H points towards a C, N, O or F within 2.2 Å, and weakly so within 2.6 Å. Those limits are 2.3 and 2.9 Å for a heavier chalcogen or halogen, and 1.8 and 2.05 Å for a hydride. A force constant is the Cartesian one between the bond's two atoms, along the bond, and not a valence one.", "intensities": "An intensity is the usual double-harmonic one, per mole of cells, for only the named directions of the field. The normal one is from the slope of the whole cell's dipole, so it includes the slab's screening, and is that for a field in the vacuum. That slope is found from the forces in fields of ±0.1 V/Å in PBEsol, and otherwise from the displacements. The in-plane one sums both directions, from PBEsol's Born charges by perturbation theory, with no dipole correction. These are rough on so few k-points, and what their sum misses zero by is taken off the slab's own heavy atoms. ", "anharmonicity": "“With anharmonicity” is an estimate for stretches of H, which takes each bond as a Morse oscillator whose exponent is from DFT's forces at ±0.06 Å, with one exponent for all of a carbon's H. It's rough for hydrogen-bonded groups."}, "known_errors": ["Against 27 measured bands of groups on oxides and nitrides, mostly as powders or films, r²SCAN+rVV10's wavenumbers (with anharmonicity for stretches of H, and otherwise harmonic) are a median 1.5% off, or 27 cm⁻¹, with 11 too high. 25 are within 6%, and the worst is 9% off. Of 24 differences of 20 cm⁻¹ or more between like bands, 19 have the right sign, and their median error is 60%. 2 more measured bands couldn't be matched with a calculated one. 1 hadn't finished, and couldn't turn the verdict. That missed our marks, which were a median of 2.5%, nine in ten within 6%, four signs in five, and differences to 50%.", "Intensities weren't checked on surfaces. In 21 measured bands of 8 small gases, r²SCAN+rVV10's are a median 18% off, and lie between 0.7 and 1.6 times the measured ones, which are themselves unsure by 10 to 20%.", "On 10 structures, letting one more shell of atoms move moved the bands above 1200 cm⁻¹ by a median of under 0.1% (at most 0.9%), and moved or split the lower ones by a median 0.7% (at most 7.4%). The former's intensities of over 10 km/mol changed by a median of under 1% (at most 87%).", "On 10 structures, a cutoff of 800 eV with finer grids (or on a metal a finer k-mesh and semicore shells) moved the bands above 1200 cm⁻¹ by a median 0.4% (at most 0.9%), and moved or split the lower ones by a median 0.2% (at most 2.1%). The former's intensities of over 10 km/mol changed by a median 3% (at most 25%).", "Wavenumbers are unscaled, and are for this one structure at rest, with its periodic images moving in phase. Overtones, Fermi resonances, line widths, temperature, other conformers and sites, and coupling to groups that are held are all left out."], "before_the_step": {"moving_atoms": "Si₃H₃O₃", "modes_given": "9 of 27", "bands": [{"assignment": "O–H stretch of weakly hydrogen-bonded OH on Si", "at": "O105 O106", "modes": 2, "harmonic_per_cm": {"r²SCAN+rVV10": 3773, "rev-vdW-DF2": 3622, "PBEsol": 3588}, "with_anharmonicity_per_cm": 3582, "harmonic_with_D_per_cm": 2747, "normal_intensity_km_per_mol": {"r²SCAN+rVV10": 8.9, "rev-vdW-DF2": 6.0, "PBEsol": 3.4}, "bond_Å": {"r²SCAN+rVV10": 0.964, "rev-vdW-DF2": 0.976, "PBEsol": 0.979}, "force_constant_eV_per_Å2": 48.9, "hydrogen_bond": "2.55 Å from H to O"}, {"assignment": "O–H stretch of weakly hydrogen-bonded OH on Si", "at": "O98", "modes": 1, "harmonic_per_cm": {"r²SCAN+rVV10": 3697, "rev-vdW-DF2": 3540, "PBEsol": 3493}, "with_anharmonicity_per_cm": 3500, "harmonic_with_D_per_cm": 2693, "bond_Å": {"r²SCAN+rVV10": 0.968, "rev-vdW-DF2": 0.981, "PBEsol": 0.984}, "force_constant_eV_per_Å2": 47.1, "hydrogen_bond": "2.30 Å from H to O"}, {"assignment": "bend of OH on Si", "at": "O98", "share_percent": 61, "mixed_with": "Si–O stretch of OH on Si (21%); motion of the slab's own bonds (17%)", "modes": 1, "harmonic_per_cm": {"r²SCAN+rVV10": 983, "rev-vdW-DF2": 976, "PBEsol": 991}}, {"assignment": "Si–O stretch of OH on Si", "at": "O98 O105 O106", "share_percent": 51, "mixed_with": "bend of OH on Si (29%); motion of the slab's own bonds (20%)", "modes": 5, "harmonic_per_cm": {"r²SCAN+rVV10": 915, "rev-vdW-DF2": 894, "PBEsol": 905}, "range_per_cm": [891, 957], "harmonic_with_D_per_cm": 873, "bond_Å": {"r²SCAN+rVV10": 1.63, "rev-vdW-DF2": 1.644, "PBEsol": 1.641}, "force_constant_eV_per_Å2": 26.4}], "strongest_left_out_for_their_coupling": ["torsion of OH on Si"], "agreement": "rev-vdW-DF2's wavenumbers lie a mean 2.8% below r²SCAN+rVV10's, and it agrees on the order of 2 of 2 pairs of bands 20 to 200 cm⁻¹ apart. PBEsol's wavenumbers lie a mean 2.7% below r²SCAN+rVV10's, and it agrees on the order of 2 of 2 pairs of bands 20 to 200 cm⁻¹ apart."}, "after_the_step": {"moving_atoms": "HfSi₃C₆H₁₇O₆", "modes_given": "61 of 99", "bands": [{"assignment": "O–H stretch of OH on Hf and Si", "at": "O105", "modes": 1, "harmonic_per_cm": {"r²SCAN+rVV10": 3681, "rev-vdW-DF2": 3558, "PBEsol": 3485}, "with_anharmonicity_per_cm": 3486, "harmonic_with_D_per_cm": 2680, "bond_Å": {"r²SCAN+rVV10": 0.969, "rev-vdW-DF2": 0.98, "PBEsol": 0.985}, "force_constant_eV_per_Å2": 46.1}, {"assignment": "antisymmetric C–H stretch of CH₃ on C", "at": "C114 C130 C138", "modes": 6, "harmonic_per_cm": {"r²SCAN+rVV10": 3099, "rev-vdW-DF2": 3012, "PBEsol": 3036}, "range_per_cm": [3083, 3107], "with_anharmonicity_per_cm": 2970, "harmonic_with_D_per_cm": 2296, "normal_intensity_km_per_mol": {"r²SCAN+rVV10": 53, "rev-vdW-DF2": 38, "PBEsol": 27}, "in_plane_intensity_km_per_mol": {"PBEsol": 89}, "bond_Å": {"r²SCAN+rVV10": 1.093, "rev-vdW-DF2": 1.102, "PBEsol": 1.103}, "force_constant_eV_per_Å2": 29.8}, {"assignment": "O–H stretch of hydrogen-bonded OH on Si", "at": "O106", "modes": 1, "harmonic_per_cm": {"r²SCAN+rVV10": 3079, "PBEsol": 2787}, "with_anharmonicity_per_cm": 2775, "harmonic_with_D_per_cm": 2252, "bond_Å": {"r²SCAN+rVV10": 0.997, "rev-vdW-DF2": 1.011, "PBEsol": 1.022}, "force_constant_eV_per_Å2": 33.8, "hydrogen_bond": "1.66 Å from H to O"}, {"assignment": "antisymmetric C–H stretch of CH₂ on C and O", "at": "C115 C131 C139", "modes": 3, "harmonic_per_cm": {"r²SCAN+rVV10": 3018, "rev-vdW-DF2": 2935, "PBEsol": 2948}, "range_per_cm": [3012, 3024], "by_field_per_cm": {"normal": 3023, "in_plane": 3018}, "with_anharmonicity_per_cm": 2885, "harmonic_with_D_per_cm": 2242, "normal_intensity_km_per_mol": {"r²SCAN+rVV10": 9.7, "rev-vdW-DF2": 3.7, "PBEsol": 3.9}, "in_plane_intensity_km_per_mol": {"PBEsol": 72}, "bond_Å": {"r²SCAN+rVV10": 1.098, "rev-vdW-DF2": 1.107, "PBEsol": 1.108}, "force_constant_eV_per_Å2": 28.4}, {"assignment": "symmetric C–H stretch of CH₃ on C", "at": "C114 C130 C138", "modes": 3, "harmonic_per_cm": {"r²SCAN+rVV10": 3013, "rev-vdW-DF2": 2934, "PBEsol": 2950}, "range_per_cm": [3008, 3018], "with_anharmonicity_per_cm": 2885, "harmonic_with_D_per_cm": 2166, "in_plane_intensity_km_per_mol": {"PBEsol": 45}, "bond_Å": {"r²SCAN+rVV10": 1.094, "rev-vdW-DF2": 1.103, "PBEsol": 1.103}, "force_constant_eV_per_Å2": 29.7}, {"assignment": "symmetric C–H stretch of CH₂ on C and O", "at": "C115 C131 C139", "modes": 3, "harmonic_per_cm": {"r²SCAN+rVV10": 2982, "rev-vdW-DF2": 2900, "PBEsol": 2913}, "range_per_cm": [2979, 2983], "with_anharmonicity_per_cm": 2847, "harmonic_with_D_per_cm": 2166, "normal_intensity_km_per_mol": {"r²SCAN+rVV10": 99, "rev-vdW-DF2": 120, "PBEsol": 100}, "in_plane_intensity_km_per_mol": {"PBEsol": 49}, "bond_Å": {"r²SCAN+rVV10": 1.098, "rev-vdW-DF2": 1.107, "PBEsol": 1.109}, "force_constant_eV_per_Å2": 28.3}, {"assignment": "scissor of CH₂ on C and O", "at": "C115 C131 C139", "modes": 3, "harmonic_per_cm": {"r²SCAN+rVV10": 1503, "rev-vdW-DF2": 1457, "PBEsol": 1439}, "harmonic_with_D_per_cm": 1114, "normal_intensity_km_per_mol": {"r²SCAN+rVV10": 2.4, "rev-vdW-DF2": 2.1, "PBEsol": 3.5}, "in_plane_intensity_km_per_mol": {"PBEsol": 5.4}}, {"assignment": "antisymmetric deformation of CH₃ on C", "at": "C114 C130 C138", "modes": 6, "harmonic_per_cm": {"r²SCAN+rVV10": 1473, "rev-vdW-DF2": 1430, "PBEsol": 1411}, "range_per_cm": [1465, 1481], "harmonic_with_D_per_cm": 1059, "normal_intensity_km_per_mol": {"r²SCAN+rVV10": 5.0, "rev-vdW-DF2": 4.6, "PBEsol": 3.7}, "in_plane_intensity_km_per_mol": {"PBEsol": 21}}, {"assignment": "wag of CH₂ on C and O", "at": "C115 C131 C139", "share_percent": 56, "mixed_with": "umbrella of CH₃ on C (34%)", "modes": 3, "harmonic_per_cm": {"r²SCAN+rVV10": 1395, "rev-vdW-DF2": 1357, "PBEsol": 1340}, "range_per_cm": [1391, 1398], "normal_intensity_km_per_mol": {"r²SCAN+rVV10": 5.5, "rev-vdW-DF2": 6.0, "PBEsol": 9.3}, "in_plane_intensity_km_per_mol": {"PBEsol": 72}}, {"assignment": "umbrella of CH₃ on C", "at": "C114 C130 C138", "share_percent": 64, "mixed_with": "wag of CH₂ on C and O (33%)", "modes": 3, "harmonic_per_cm": {"r²SCAN+rVV10": 1377, "rev-vdW-DF2": 1342, "PBEsol": 1320}, "range_per_cm": [1371, 1381], "harmonic_with_D_per_cm": 1065, "normal_intensity_km_per_mol": {"r²SCAN+rVV10": 2.3, "rev-vdW-DF2": 1.1, "PBEsol": 1.4}, "in_plane_intensity_km_per_mol": {"PBEsol": 6.8}}, {"assignment": "twist of CH₂ on C and O", "at": "C115 C131 C139", "share_percent": 80, "mixed_with": "rock of CH₃ on C (17%)", "modes": 3, "harmonic_per_cm": {"r²SCAN+rVV10": 1302, "rev-vdW-DF2": 1259, "PBEsol": 1250}, "range_per_cm": [1300, 1313], "harmonic_with_D_per_cm": 931, "normal_intensity_km_per_mol": {"r²SCAN+rVV10": 0.4, "rev-vdW-DF2": 0.4, "PBEsol": 0.8}, "in_plane_intensity_km_per_mol": {"PBEsol": 9.2}}, {"assignment": "O–C stretch of CH₂ on C and O", "at": "C139", "share_percent": 43, "modes": 1, "harmonic_per_cm": {"r²SCAN+rVV10": 1185, "rev-vdW-DF2": 1159, "PBEsol": 1193}, "normal_intensity_km_per_mol": {"r²SCAN+rVV10": 1.8, "rev-vdW-DF2": 0.1, "PBEsol": 75}, "bond_Å": {"r²SCAN+rVV10": 1.409, "rev-vdW-DF2": 1.415, "PBEsol": 1.404}, "force_constant_eV_per_Å2": 20.0}, {"assignment": "rock of CH₃ on C", "at": "C114 C130 C138", "share_percent": 37, "mixed_with": "rock of CH₂ on C and O (35%)", "modes": 3, "harmonic_per_cm": {"r²SCAN+rVV10": 1174, "rev-vdW-DF2": 1142, "PBEsol": 1147}, "range_per_cm": [1167, 1180], "harmonic_with_D_per_cm": 966}, {"assignment": "bend of OH on Si", "at": "O106", "share_percent": 57, "modes": 1, "harmonic_per_cm": {"r²SCAN+rVV10": 1142, "rev-vdW-DF2": 1122, "PBEsol": 1118}, "harmonic_with_D_per_cm": 838}, {"assignment": "O–C stretch of CH₂ on C and O", "at": "C131 C139", "share_percent": 40, "mixed_with": "rock of CH₃ on C (37%)", "modes": 1, "harmonic_per_cm": {"r²SCAN+rVV10": 1128, "rev-vdW-DF2": 1097, "PBEsol": 1112}, "normal_intensity_km_per_mol": {"r²SCAN+rVV10": 0.3, "rev-vdW-DF2": 0.1, "PBEsol": 2.1}, "bond_Å": {"r²SCAN+rVV10": 1.415, "rev-vdW-DF2": 1.421, "PBEsol": 1.412}, "force_constant_eV_per_Å2": 19.6}, {"assignment": "rock of CH₃ on C", "at": "C114", "share_percent": 51, "modes": 1, "harmonic_per_cm": {"r²SCAN+rVV10": 1115, "rev-vdW-DF2": 1083, "PBEsol": 1085}}, {"assignment": "C–C stretch of CH₃ on C", "at": "C130 C138", "share_percent": 38, "mixed_with": "rock of CH₃ on C (20%)", "modes": 2, "harmonic_per_cm": {"r²SCAN+rVV10": 1089, "rev-vdW-DF2": 1061, "PBEsol": 1072}, "range_per_cm": [1087, 1094], "bond_Å": {"r²SCAN+rVV10": 1.516, "rev-vdW-DF2": 1.521, "PBEsol": 1.514}, "force_constant_eV_per_Å2": 19.0}, {"assignment": "O–C stretch of CH₂ on C and O", "at": "C115 C131", "share_percent": 48, "mixed_with": "C–C stretch of CH₃ on C (38%)", "modes": 1, "harmonic_per_cm": {"r²SCAN+rVV10": 1075, "rev-vdW-DF2": 1048, "PBEsol": 1072}, "bond_Å": {"r²SCAN+rVV10": 1.42, "rev-vdW-DF2": 1.428, "PBEsol": 1.42}, "force_constant_eV_per_Å2": 18.9}, {"assignment": "Si–O stretch of O on Hf and Si", "at": "O98", "share_percent": 45, "mixed_with": "O–C stretch of CH₂ on C and O (19%)", "modes": 1, "harmonic_per_cm": {"r²SCAN+rVV10": 1061, "rev-vdW-DF2": 1029, "PBEsol": 1038}, "bond_Å": {"r²SCAN+rVV10": 1.593, "rev-vdW-DF2": 1.605, "PBEsol": 1.605}, "force_constant_eV_per_Å2": 28.9}, {"assignment": "Si–O stretch of OH on Si", "at": "O106", "modes": 1, "harmonic_per_cm": {"r²SCAN+rVV10": 970, "rev-vdW-DF2": 938, "PBEsol": 954}, "harmonic_with_D_per_cm": 967, "bond_Å": {"r²SCAN+rVV10": 1.612, "rev-vdW-DF2": 1.625, "PBEsol": 1.621}, "force_constant_eV_per_Å2": 28.4}, {"assignment": "C–C stretch of CH₃ on C", "at": "C114 C130 C138", "share_percent": 40, "mixed_with": "rock of CH₃ on C (24%)", "modes": 3, "harmonic_per_cm": {"r²SCAN+rVV10": 922, "rev-vdW-DF2": 900, "PBEsol": 910}, "range_per_cm": [915, 934], "harmonic_with_D_per_cm": 758, "bond_Å": {"r²SCAN+rVV10": 1.515, "rev-vdW-DF2": 1.521, "PBEsol": 1.513}, "force_constant_eV_per_Å2": 19.0}, {"assignment": "bend of OH on Hf and Si", "at": "O105", "share_percent": 62, "modes": 1, "harmonic_per_cm": {"r²SCAN+rVV10": 913, "rev-vdW-DF2": 892, "PBEsol": 843}}, {"assignment": "Si–O stretch of OH on Hf and Si", "at": "O105", "modes": 1, "harmonic_per_cm": {"r²SCAN+rVV10": 886, "rev-vdW-DF2": 853, "PBEsol": 869}, "harmonic_with_D_per_cm": 882, "bond_Å": {"r²SCAN+rVV10": 1.648, "rev-vdW-DF2": 1.661, "PBEsol": 1.654}, "force_constant_eV_per_Å2": 22.6}, {"assignment": "torsion of OH on Si", "at": "O106", "modes": 1, "harmonic_per_cm": {"r²SCAN+rVV10": 865, "rev-vdW-DF2": 857}, "harmonic_with_D_per_cm": 621}, {"assignment": "rock of CH₃ on C", "at": "C114 C130 C138", "share_percent": 46, "mixed_with": "rock of CH₂ on C and O (43%)", "modes": 3, "harmonic_per_cm": {"r²SCAN+rVV10": 802, "rev-vdW-DF2": 780, "PBEsol": 771}, "range_per_cm": [799, 812], "harmonic_with_D_per_cm": 586, "normal_intensity_km_per_mol": {"r²SCAN+rVV10": 0.5, "rev-vdW-DF2": 0.4, "PBEsol": 0.5}, "in_plane_intensity_km_per_mol": {"PBEsol": 1.9}}, {"assignment": "Hf–O stretch of O on C and Hf", "at": "O116", "share_percent": 45, "mixed_with": "skeletal bend at O on C and Hf (20%); rock of CH₃ on C (17%)", "modes": 1, "harmonic_per_cm": {"r²SCAN+rVV10": 554, "rev-vdW-DF2": 536, "PBEsol": 530}, "harmonic_with_D_per_cm": 503, "normal_intensity_km_per_mol": {"r²SCAN+rVV10": 0.6, "rev-vdW-DF2": 0.2, "PBEsol": 7.4}, "bond_Å": {"r²SCAN+rVV10": 1.985, "rev-vdW-DF2": 1.999, "PBEsol": 1.984}, "force_constant_eV_per_Å2": 16.6}, {"assignment": "Hf–O stretch of O on C and Hf", "at": "O132", "share_percent": 78, "modes": 1, "harmonic_per_cm": {"r²SCAN+rVV10": 517, "rev-vdW-DF2": 501, "PBEsol": 514}, "harmonic_with_D_per_cm": 492, "bond_Å": {"r²SCAN+rVV10": 1.95, "rev-vdW-DF2": 1.955, "PBEsol": 1.956}, "force_constant_eV_per_Å2": 19.6}, {"assignment": "antisymmetric Hf–O stretch of O on C and Hf", "at": "O132 O140", "share_percent": 68, "modes": 1, "harmonic_per_cm": {"r²SCAN+rVV10": 507, "rev-vdW-DF2": 494, "PBEsol": 503}, "harmonic_with_D_per_cm": 468, "bond_Å": {"r²SCAN+rVV10": 1.924, "rev-vdW-DF2": 1.929, "PBEsol": 1.921}, "force_constant_eV_per_Å2": 22.2}, {"assignment": "skeletal bend at O on C and Hf", "at": "O132 O140", "share_percent": 34, "mixed_with": "skeletal bend at Hf on five O (30%); rock of CH₃ on C (18%)", "modes": 2, "harmonic_per_cm": {"r²SCAN+rVV10": 437, "rev-vdW-DF2": 421, "PBEsol": 398}, "range_per_cm": [432, 446], "by_field_per_cm": {"normal": 432, "in_plane": 441}, "harmonic_with_D_per_cm": 396}], "strongest_left_out_for_their_coupling": ["bend of OH on Hf and Si", "skeletal bend at Hf on five O", "Hf–O stretch of OH on Hf and Si", "skeletal bend at Si on four O"], "agreement": "rev-vdW-DF2's wavenumbers lie a mean 2.8% below r²SCAN+rVV10's, and it agrees on the order of 76 of 77 pairs of bands 20 to 200 cm⁻¹ apart. PBEsol's wavenumbers lie a mean 3.1% below r²SCAN+rVV10's, and it agrees on the order of 71 of 75 pairs of bands 20 to 200 cm⁻¹ apart."}, "difference_spectrum": {"about": "r²SCAN+rVV10's harmonic spectrum of the moving groups alone, after the step less before, for a field along the normal, with Gaussian lines 20 cm⁻¹ wide at half height. These are its largest peaks above 1020 cm⁻¹ that come from the bands given, each as the km/mol of one line of the same height. A band that only shifts makes a loss beside a gain, though one of the two can be too low or too weak to be listed. Gases aren't included. Nor are any groups that were held, whose intensities can change by as much or more, as an adsorbate screens or turns them.", "peaks": [{"per_cm": 3773, "loss": 8.9, "mostly": "O–H stretch of weakly hydrogen-bonded OH on Si"}, {"per_cm": 3699, "mostly": "O–H stretch of weakly hydrogen-bonded OH on Si"}, {"per_cm": 3679, "mostly": "O–H stretch of OH on Hf and Si"}, {"per_cm": 3079, "mostly": "O–H stretch of hydrogen-bonded OH on Si"}, {"per_cm": 3020, "mostly": "antisymmetric C–H stretch of CH₂ on C and O"}, {"per_cm": 2981, "gain": 99, "mostly": "symmetric C–H stretch of CH₂ on C and O"}, {"per_cm": 1503, "gain": 2.4, "mostly": "scissor of CH₂ on C and O"}, {"per_cm": 1474, "gain": 4.9, "mostly": "antisymmetric deformation of CH₃ on C"}, {"per_cm": 1394, "gain": 5.5, "mostly": "wag of CH₂ on C and O"}, {"per_cm": 1179, "mostly": "rock of CH₃ on C"}, {"per_cm": 1141, "mostly": "bend of OH on Si"}, {"per_cm": 1062, "mostly": "Si–O stretch of O on Hf and Si"}], "held_groups": "By PBEsol's forces in fields of ±0.1 V/Å, and with each bond as a local mode, the held bonds' stretches' summed normal intensity goes from 35 to 32 km/mol for 5 O–H."}, "run_times": ["r²SCAN+rVV10 relaxation in VASP, after a rough warm-up in PBEsol, 2 runs (112 to 136 atoms): 509 to 1,595 s each on 32 vCPUs (AMD EPYC).", "r²SCAN+rVV10 force constants and dipole derivatives by finite differences in VASP, after a rough warm-up in PBEsol, 13 runs (112 to 136 atoms): 931 to 13,459 s each on 32 vCPUs (AMD EPYC, Intel Xeon).", "rev-vdW-DF2 relaxation in VASP, after a rough warm-up in PBEsol, 2 runs (112 to 136 atoms): 1,349 to 2,599 s each on 16 vCPUs (AMD EPYC).", "rev-vdW-DF2 force constants and dipole derivatives by finite differences in VASP, after a rough warm-up in PBEsol, 9 runs (112 to 136 atoms): 891 to 10,823 s each on 16 vCPUs (AMD EPYC).", "PBEsol relaxation in VASP, after a rough warm-up in PBEsol, 2 runs (112 to 136 atoms): 649 to 2,540 s each on 16 vCPUs (AMD EPYC).", "PBEsol force constants and dipole derivatives by finite differences in VASP, after a rough warm-up in PBEsol, 9 runs (112 to 136 atoms): 567 to 4,446 s each on 16 vCPUs (AMD EPYC).", "PBEsol Born charges by perturbation theory in VASP, after a rough warm-up in PBEsol, 2 runs (112 to 136 atoms): 2,656 to 19,246 s each on 16 vCPUs (AMD EPYC, Intel Xeon).", "PBEsol forces in two fields along the normal in VASP, after a rough warm-up in PBEsol, 2 runs (112 to 136 atoms): 276 to 573 s each on 16 vCPUs (AMD EPYC)."]}